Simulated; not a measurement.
{"formula": "BiNbO4", "space_group": "Cmc2_1", "property": "Bader charges", "method": {"name": "r²SCAN, with Bader's analysis of the density", "program": "our DFT code", "known_error": "In our tests on over 100 crystals, our DFT code's and VASP's mean charges of an element differed by 0.01 e in the median, and by about 0.3 e at most, in perchlorates, where our DFT code's match a calculation with all the electrons."}, "notes": ["Sites are numbered by element in the order of the structure's list, and are given only where an element's atoms differ by 0.05 e or more.", "A Bader charge is not an oxidation state: in a salt it's usually smaller, and in an alloy it also counts how the atoms share the space.", "Our own script averages the atoms' charges, and gives any maximum of the density on a bond between two like atoms of a non-metal or metalloid to those atoms.", "The values leave out spin–orbit coupling.", "The remaining notes are on the crystal's structure and ground state.", "With spin–orbit coupling a gap in r²SCAN is usually too narrow, so it needn't be nearer the real one than the gap without."], "caution": "The crystal's structure or ground state is in some doubt; see the notes after the results.", "structure": {"cell": {"a": 3.915, "b": 15.106, "c": 5.645}, "sites": [["Bi", "4a", 0, 0.1923, 0], ["Nb", "4a", 0, 0.4177, 0.0444], ["O", "4a", 0, 0.0933, 0.582], ["O", "4a", 0, 0.3009, 0.276], ["O", "4a", 0, 0.3241, 0.806], ["O", "4a", 0, 0.4805, 0.3622]], "relaxed_in": "r²SCAN", "starting_structure": "a calculated one from the Open Quantum Materials Database"}, "values": {"mean_charges_e": {"Bi": 2.02, "Nb": 2.89, "O": -1.23}, "charges_of_unlike_sites_e": {"O1": -1.23, "O2": -1.27, "O3": -1.23, "O4": -1.18}, "mean_basin_volumes_Å3": {"Bi": 18.9, "Nb": 9.1, "O": 13.9}}, "ground_state": {"method": "r²SCAN", "program": "our DFT code", "energy_above_hull_meV_per_atom": 25, "magnetic_order": "none"}, "notes_on_the_results": {"notes": ["The remaining notes are on the crystal's structure and ground state.", "The crystal lies 25 meV per atom above another structure of this formula, a measured one (COD 1532718) in space group Pnna.", "Without spin–orbit coupling, a wide gap in r²SCAN of an oxide of Bi is typically within about 10% of the measured edge of absorption."]}, "run_times": {"this_property": ["Our DFT code, r²SCAN single point with Bader charges (12 atoms, 240 k-points): 26 s on 4 vCPUs (AMD EPYC)."]}}